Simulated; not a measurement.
{"subject": "Segregation of P in place of Ti to the coincidence interface of C54 TiSi2(001) with Ti-terminated TiN(111)", "series": ["Guests in place of Ti at the coincidence interface of C54 TiSi2(001) with Ti-terminated TiN(111), in which the guest changes", "P in place of Ti at the interfaces of TiSi2 (C54), in which the other material or the faces that meet changes"], "method": "Plane-wave PAW r²SCAN, at a cutoff of 510 eV, with no spin–orbit coupling, zero-point energy or entropy. The periodic cell has 259 sites and one guest for every 1.38 nm² of the interface, 12.6 Å from its images. Its size is fixed, and its second interface, whose atoms are held, is 13.0 Å away across the TiSi2. The learned potential PET-MAD proposed forms at the interface from 61 starts. r²SCAN relaxed 6 of those forms, mostly the likeliest to be lowest. The perfect crystal, in a cell of 96 sites, was searched likewise. Throughout, the perfect crystal included, the guest replaces one Ti atom. It may prefer another sort of site, which isn't compared here. A guest beside a vacancy wasn't tried, and a large one may lie lower there. Nor was it tried on the sites of the TiN or inside that, where it may lie lower. Relaxations ran to 0.015 eV/Å, looser than the program's default, on 4 k-points with a Gaussian smearing of 0.25 eV. Each energy is a single point on 19 k-points, at a smearing of 0.15 eV, with a search for lower electronic states, extrapolated to no smearing. In those the program solves a few k-points and interpolates to the rest, which isn't its default, and the search's trials take a coarser mesh. The other cells' meshes are about as dense. The other methods are such single points on r²SCAN's lowest structures, scaled to their own volume of TiSi2: PBEsol (480 eV, lengths × 0.996) and RPBE (480 eV, lengths × 1.0114). Neighbours are an element's atoms up to 1.25 times as far as its nearest. A segregation energy is a form's energy less that of the guest's lowest form in the perfect crystal, so a negative one means that the interface binds it. Whether the guest would dissolve or precipitate isn't tested.", "known_errors": "In our tests on 6 cases at interfaces, twice the area moved the lowest segregation energy by 0.04 eV on average (8% of the mean size, and at most 0.11 eV), and the change in the work of separation by 0.07 eV on average (8% of the mean size, and at most 0.18 eV). Harder searches on other potentials found a form over 0.05 eV lower, in the bulk or at the interface, in none of 20 random cases, and on the faces in 4 of 20. None of those tests had a compound wire or SiO2. ", "lab_check": "Too few measurements could be compared to pass or fail our segregation energies at interfaces. Against the only one, a loosely measured enthalpy at Al's interface with Al₂O₃, r²SCAN bound the guest too weakly, by 57% of the measured size.", "clean_interface": {"method": "r²SCAN", "surface_cells_of_wire_and_partner": [7, 19], "angle_between_their_shortest_lattice_vectors_deg": 4.2, "wire_strain_percent": 0, "partner_principal_strains_percent": [-3.1, -3.6], "wire_thickness_A": 13.0, "partner_thickness_A": 9.7, "wire_atoms_in_a_full_layer": 21, "wire_atoms_added_at_the_interface": 0, "wires_outer_layers": [{"atoms": 21, "spacing_from_the_partners_first_layer_A": 2.31}], "pairs_across_the_interface": {"Si-N": {"shortest_A": 3.43}, "Si-Ti": {"shortest_A": 2.47, "within_3.25_A": {"pairs_per_nm2": 26.2, "mean_A": 2.76}}, "Ti-N": {"shortest_A": 3.65}, "Ti-Ti": {"shortest_A": 2.58, "within_3.84_A": {"pairs_per_nm2": 21.8, "mean_A": 3.21}}}, "work_of_separation_J_m2": 3.96, "work_of_parting_one_layer_within_the_wire_J_m2": 2.94, "doubts": ["Some of these results are doubtful; see the notes after them."], "found_by": "learned potentials' searches over translations and the number of the wire's formula units, with the lowest forms relaxed in r²SCAN. The orientation and termination were chosen, and the interface was kept sharp.", "notes_on_the_results": {"doubts": ["It has an electronic state 0.27 eV a cell below the one in which it was relaxed."]}}, "doubts": ["Some of these results are doubtful; see the notes after them."], "in_the_perfect_crystal": [{"form": "in place of Ti", "r²SCAN": {"site_without_the_guest": {"neighbours": "10 Si at a mean 2.67 Å and 4 Ti at a mean 3.19 Å", "Voronoi_volume_A3": 14.0}, "guest_off_that_site_A": 0.76, "guest_to_neighbours_A": {"Si": [2.21, 2.21], "Ti": [2.7, 2.73]}, "guest_Voronoi_volume_A3": 15.2, "largest_move_of_the_host_A": 0.27, "guest_Bader_charge_e": -1.4}}], "at_the_interface": [{"form": "in place of Ti, 1.8 Å from the plane (the roomiest site)", "such_places_per_nm2": 0.73, "r²SCAN": {"site_without_the_guest": {"neighbours": "8 Si at a mean 2.73 Å and 2 Ti at a mean 2.80 Å", "Voronoi_volume_A3": 15.4}, "guest_off_that_site_A": 0.7, "guest_to_neighbours_A": {"Si": [2.24, 2.25], "Ti": [2.73, 2.83, 2.83]}, "guest_Voronoi_volume_A3": 17.1, "largest_move_of_the_host_A": 0.63, "guest_Bader_charge_e": -1.54, "segregation_energy_eV": -3.68}}, {"form": "in place of Ti, 0.8 Å from the plane", "such_places_per_nm2": 0.73, "r²SCAN": {"site_without_the_guest": {"neighbours": "8 Si at a mean 2.73 Å and 2 Ti at a mean 2.80 Å", "Voronoi_volume_A3": 15.3}, "guest_off_that_site_A": 0.88, "guest_to_neighbours_A": {"Si": [2.31, 2.54], "Ti": [2.42, 2.6, 2.66, 2.77]}, "guest_Voronoi_volume_A3": 15.8, "largest_move_of_the_host_A": 0.36, "guest_Bader_charge_e": -1.36, "segregation_energy_eV": -3.58}}, {"form": "in place of Ti, 0.9 Å from the plane", "such_places_per_nm2": 0.73, "r²SCAN": {"site_without_the_guest": {"neighbours": "8 Si at a mean 2.71 Å and 4 Ti at a mean 2.99 Å", "Voronoi_volume_A3": 15.0}, "guest_off_that_site_A": 1.05, "guest_to_neighbours_A": {"Si": [2.35, 2.46, 2.65, 2.92], "Ti": [2.5, 2.5, 2.61, 2.98]}, "guest_Voronoi_volume_A3": 14.7, "largest_move_of_the_host_A": 1.07, "guest_Bader_charge_e": -1.35, "segregation_energy_eV": -3.25}}, {"form": "in place of Ti, 0.8 Å from the plane", "such_places_per_nm2": 0.73, "r²SCAN": {"site_without_the_guest": {"neighbours": "8 Si at a mean 2.71 Å and 4 Ti at a mean 2.98 Å", "Voronoi_volume_A3": 15.0}, "guest_off_that_site_A": 0.94, "guest_to_neighbours_A": {"Si": [2.34, 2.44], "Ti": [2.46, 2.55, 2.68, 2.75]}, "guest_Voronoi_volume_A3": 15.6, "largest_move_of_the_host_A": 0.44, "guest_Bader_charge_e": -1.4, "segregation_energy_eV": -3.2}}, {"form": "in place of Ti, 0.8 Å from the plane", "such_places_per_nm2": 0.73, "r²SCAN": {"site_without_the_guest": {"neighbours": "8 Si at a mean 2.69 Å and 5 Ti at a mean 3.05 Å", "Voronoi_volume_A3": 14.8}, "guest_off_that_site_A": 1.14, "guest_to_neighbours_A": {"Si": [2.31, 2.5], "Ti": [2.4, 2.56, 2.68, 2.74]}, "guest_Voronoi_volume_A3": 15.4, "largest_move_of_the_host_A": 0.54, "guest_Bader_charge_e": -1.35, "segregation_energy_eV": -2.96}}, {"form": "in place of Ti, 0.8 Å from the plane", "such_places_per_nm2": 0.73, "r²SCAN": {"site_without_the_guest": {"neighbours": "8 Si at a mean 2.67 Å and 5 Ti at a mean 3.04 Å", "Voronoi_volume_A3": 14.6}, "guest_off_that_site_A": 1.45, "guest_to_neighbours_A": {"Si": [2.33, 2.41, 2.89], "Ti": [2.47, 2.5, 2.71, 2.84], "N": [3.21]}, "guest_Voronoi_volume_A3": 15.5, "largest_move_of_the_host_A": 0.97, "guest_Bader_charge_e": -1.35, "segregation_energy_eV": -2.61}}], "lowest_form": {"segregation_energy_eV": {"r²SCAN": -3.68, "PBEsol": -3.45, "RPBE": -3.3}, "agreement": "The methods agree on the sign. In r²SCAN, PBEsol and RPBE the interface binds the guest. They span 0.38 eV, or 10% of the largest."}, "cohesion": {"method": "The cell is parted between its two materials by 13 Å of vacuum, with a dipole correction, and relaxed. The change in the work of separation is the guest's energy on the faces less that in its lowest form at the interface (Rice and Wang's measure), so a positive one strengthens it and a negative one embrittles it. This is ideal brittle parting, with no plasticity, and it matters only as far as the guest gathers there. r²SCAN relaxed 4 of the potential's forms on the faces. The two materials stay joined at the cell's second interface.", "lab_check": "This sort missed its lab check, of the sign of a guest's effect on adhesion. With the guest in the lowest form that counted on either face, r²SCAN (in some cases r²SCAN+rVV10) had the right sign in 12 of 13 cases where it lowers a measured adhesion, and in 6 of 11 where it raises one (3 of 11 before we found values on oxides' faces unsound, and stopped counting them). With the guest kept on the wire's face those were 9 of 13 and 9 of 11. Most of the measurements are loose, and a bare face can be far more reactive than a real one.", "doubts": ["Some of these results are doubtful; see the notes after them."], "with_the_guest_on_the_face_of_the_wire": {"form": "1.5 Å beyond the outermost plane of the face of TiSi2, with one Ti site left empty 3.1 Å away", "r²SCAN": {"site_without_the_guest": {"neighbours": "8 Si at a mean 2.70 Å and 2 Ti at a mean 3.17 Å"}, "guest_off_that_site_A": 3.11, "guest_to_neighbours_A": {"Si": [2.21, 2.23], "Ti": [2.56]}, "largest_move_of_the_host_A": 0.48, "guest_Bader_charge_e": -1.48, "change_in_work_function_eV": 0.34, "segregation_energy_eV": -4.86}, "change_in_work_of_separation_eV_per_guest": {"r²SCAN": -1.18, "PBEsol": -0.78, "RPBE": -1.14}, "at_this_coverage": {"r²SCAN": {"J_m2": -0.14, "percent_of_the_clean_work": -3.5}}, "agreement": "The methods agree on the sign. In r²SCAN, PBEsol and RPBE it lowers the work of this parting, which may not be the easiest. They span 0.40 eV, or 34% of the largest."}, "with_the_guest_on_the_face_of_the_other_material": "No form there counted, so there's no value, though that parting may be the easier one.", "notes_on_the_results": {"doubts": ["In r²SCAN, PBEsol and RPBE, on the faces, the cell without the guest is magnetic, and the guest can change its moments.", "The clean TiSi2 parts more easily within itself, so this isn't where the joint would break, and its own atoms may also gain by staying on the other face."]}}, "structure": {"about": "The lowest form at the interface, relaxed in r²SCAN, in Å, from the guest outwards. The interface is normal to z.", "cell": [[11.873, 4.132, 0.0], [2.315, 12.397, 0.0], [-0.488, -0.307, 22.745]], "atoms": "P 0.00 0.00 0.00; Si 1.46 -0.61 -1.58; Si -1.43 0.75 -1.57; Ti -1.19 -1.98 -1.46; Ti 0.02 -0.26 2.81; Ti 1.21 2.15 -1.40; Si 0.03 2.97 0.90; Si -0.04 -2.99 0.84; Si -2.65 -1.53 0.90; Si -2.66 1.58 0.92; Si 2.80 1.60 0.88; Si 2.79 -1.74 0.92; Si 1.12 0.78 -3.62; Si -1.14 -0.57 -3.67; Si 1.18 -3.35 -1.57; Si 3.54 0.76 -1.47; Si -3.54 -0.61 -1.57; Ti -1.26 2.34 2.99; Si -1.14 3.55 -1.52; Ti 1.60 2.16 3.02; Ti -2.85 -0.07 2.96; Ti 2.91 -0.42 2.99; Ti -1.57 -2.69 2.97; Ti 1.35 -2.87 2.95; Ti 1.17 -1.95 -3.69; N 0.13 1.35 4.13; Ti 3.62 -1.97 -1.49; Ti -3.58 2.14 -1.43; Ti -1.20 2.16 -3.66; N -1.43 -1.01 4.12; N 1.41 -1.21 4.11; Ti -4.67 0.06 0.53; Ti -2.38 -4.05 0.52; Ti -2.34 4.08 0.57; Ti 2.25 -4.18 0.52; Ti 2.26 4.24 0.56; Ti 4.81 0.09 0.58; Si -1.23 -3.32 -3.69; Si -1.18 -4.70 -1.62; Si 3.60 -0.57 -3.65; Si -3.58 -3.36 -1.61; Si 1.21 3.54 -3.61; Si -3.63 0.79 -3.67; N -2.72 1.56 4.21; Si 3.60 3.58 -1.50; Si 1.11 4.93 -1.54; N 3.02 1.18 4.20; Si -4.78 -2.70 0.38; N -0.17 -3.64 4.12; Ti 3.55 2.16 -3.62; Ti -3.58 -1.95 -3.71; Si -0.08 -5.50 0.35; Ti 0.37 4.66 2.97; Ti -1.34 0.63 5.36; Ti 1.53 0.42 5.36; Ti -4.06 2.49 3.05; Ti -0.06 -1.96 5.34; Ti 4.51 1.84 3.00; Si -0.08 5.71 0.73; Si 4.92 2.95 0.73; Si -5.02 2.84 0.76; Ti -4.42 -2.48 2.87; N -1.12 3.99 4.18; N 1.78 3.78 4.19; Si -0.04 -1.23 -5.85; Ti -0.33 -5.27 2.82; Ti 4.16 -3.16 2.95; Si 0.04 1.52 -5.82; N -4.35 -0.82 4.13; Si 3.54 -3.34 -3.65; Si 1.23 -4.70 -3.69; N 4.29 -1.47 4.14; Si -3.54 3.53 -3.64; N -3.07 -3.44 4.13; Ti 0.27 3.03 5.40; Si -1.28 4.90 -3.63; Ti 2.38 0.14 -5.78; N 2.68 -3.86 4.16; Ti -2.38 0.14 -5.82; Ti 3.31 4.49 3.01; Ti -2.96 -1.77 5.34; Ti 2.80 -2.19 5.38; Ti 5.91 2.19 -1.60; N 0.04 -0.31 6.64; Ti -3.18 -5.13 3.01; Si -2.32 -2.57 -5.83; Si 2.43 -2.60 -5.78; Si 2.32 2.85 -5.75; Ti -2.61 3.25 5.40; Ti 3.15 2.81 5.40; Ti -4.23 0.84 5.37; Si -2.44 2.86 -5.80; Si -3.52 -4.72 -3.68; Ti 4.42 0.19 5.39; Ti 0.02 -3.96 -5.80; Si 3.50 4.89 -3.69; Ti -1.68 -4.37 5.34; N -4.00 4.20 4.15; Ti -0.02 4.26 -5.74; N -1.22 2.30 6.66; Ti 1.19 -4.59 5.35; N 4.65 3.52 4.18; N 1.65 2.08 6.67; Si -4.64 -5.45 0.81; N -2.84 -0.11 6.63; Ti -3.55 -6.11 -1.50; Ti -1.18 -6.10 -3.69; Si 4.60 5.52 0.78; N 2.91 -0.53 6.66; N -1.57 -2.71 6.62; N 1.30 -2.92 6.64; Ti 3.57 6.27 -1.59; N -1.79 -6.05 4.14; Si 4.74 -1.26 -5.77; Si 4.79 1.57 -5.77; Si -4.80 -1.23 -5.84; Si -4.73 1.52 -5.84; Si -5.86 -4.71 -1.54; Si -5.98 -3.36 -3.67; Si 5.87 4.92 -1.51; Ti 1.89 5.43 5.37; Si 5.96 3.59 -3.70; N -5.94 -3.22 4.13; Ti 6.09 4.24 2.96; Ti 0.02 0.16 -8.04; Ti 0.16 1.35 7.94; Ti -5.84 -1.56 5.36; Ti -1.46 -1.05 7.89; Ti 1.41 -1.26 7.92; N 3.39 6.17 4.11; N 0.40 4.69 6.67; Ti -4.58 -4.15 5.37; N -4.11 2.51 6.64; Si -2.38 -5.36 -5.79; N 4.54 1.85 6.66; Ti -6.08 -4.90 2.98; Si 2.37 -1.26 -7.93; N -4.46 -2.50 6.64; Si 0.07 -2.58 -7.97; Si -0.09 2.93 -7.88; Si 2.38 5.67 -5.78; Si 2.40 1.53 -7.95; Si -2.42 -1.23 -7.99; Ti -4.73 -3.98 -5.77; N 4.17 -3.14 6.66; Si -2.36 1.56 -7.98; Ti -2.71 1.56 7.90; Ti 4.78 -4.02 -5.77; N -0.30 -5.32 6.64; Ti 3.03 1.13 7.93; N -4.69 -5.81 4.21; Ti 4.73 4.28 -5.82; N 3.27 4.48 6.67; Ti -0.19 -3.66 7.90; Ti 4.78 5.20 5.38; Ti -1.10 3.95 7.95; N -3.19 -5.11 6.65; Ti 4.95 6.87 2.96; Ti 1.78 3.75 7.96; Ti -4.33 -0.84 7.91; Ti 2.38 -3.98 -7.89; Ti -3.08 -3.46 7.90; Ti 4.30 -1.48 7.97; Ti 4.73 0.17 -7.86; Ti -2.36 -3.98 -7.97; N -1.37 0.62 9.11; Ti 2.69 -3.88 7.94; Ti 2.36 4.26 -7.85; Ti -3.31 -6.76 5.40; Ti -5.93 -6.12 -3.65; N 1.52 0.40 9.17; Ti -2.42 4.28 -7.96; N -0.08 -1.99 9.14; Ti -4.83 -7.42 3.03; Ti -4.80 0.16 -8.05; Ti 5.91 6.30 -3.67; Si -6.77 -6.69 0.69; Si -0.04 -5.37 -7.89; N 6.27 5.91 4.16; Si -4.69 -2.63 -7.92; Si 4.82 -2.60 -7.87; N 0.28 3.01 9.19; Si -0.05 5.67 -7.85; Si 4.69 2.91 -7.97; Si -5.95 -7.53 -1.49; N -2.97 -1.78 9.11; Si -4.86 2.91 -7.97; Ti -4.00 4.18 7.92; N 2.80 -2.23 9.15; Ti 4.65 3.51 7.93; Si 5.95 7.69 -1.51; N 6.15 4.24 6.64; N -2.58 3.22 9.13; Si -4.69 -6.76 -5.77; N -4.21 0.83 9.10; N 3.16 2.80 9.14; Ti -1.79 -6.05 7.94; N 4.41 0.15 9.21; Si 4.69 7.01 -5.79; N -1.69 -4.41 9.11; N -6.08 -4.89 6.67; Ti -1.12 -1.74 -10.06; Ti 1.06 2.25 -9.97; Si -1.23 0.95 -10.20; Ti -0.05 -0.30 10.33; N 1.21 -4.59 9.19; Si 1.50 -0.63 -10.23; Ti -5.96 -3.24 7.95; Ti -6.20 -6.55 5.41; Ti 3.39 6.14 7.95; Si -4.73 -5.38 -7.86; Ti -1.24 2.24 10.37; Ti 1.69 2.07 10.35; Ti -1.59 -2.75 10.20; Si 1.16 -3.40 -10.08; Ti -2.85 -0.11 10.34; N 4.88 6.86 6.65; Ti 2.85 -0.57 10.36; Ti 3.74 -1.79 -9.97; N 1.89 5.41 9.20; Ti 1.29 -2.87 10.38; Si -3.54 -0.54 -10.24; Si 4.73 5.70 -7.94; Si 3.70 1.01 -10.20; Ti -3.65 2.15 -10.06; Ti -4.70 -5.84 7.96; Si -1.20 3.78 -10.21; N -5.85 -1.58 9.13; N -4.58 -4.16 9.16; Si 1.11 4.97 -9.82; N -4.80 -7.49 6.67; Si -1.20 -4.58 -10.22; Ti -4.10 2.52 10.19; Ti 6.39 7.59 5.38; Si -3.49 -3.35 -10.21; Si 3.36 3.59 -10.18; Ti 4.49 1.83 10.31; Ti 0.37 4.67 10.46; N 4.80 5.15 9.13; Ti -4.44 -2.45 10.36; Si 3.61 -4.43 -10.08; Ti 4.16 -3.21 10.36; Ti -0.29 -5.28 10.36; Ti 6.26 5.91 7.91; Ti 3.32 4.47 10.34; Ti -5.64 0.06 10.32; N -3.30 -6.78 9.17; Ti 6.05 2.26 -10.01; Ti -3.20 -5.09 10.30; Ti -3.54 -5.99 -9.99; Si -5.85 -4.54 -9.83; Ti 3.43 6.35 -9.99; Si 5.64 5.10 -10.22; N -6.21 -6.56 9.20; Ti -6.03 -4.89 10.46; Ti 4.89 6.76 10.39; N 6.35 7.56 9.15; Ti -4.80 -7.53 10.32; Si -5.85 -7.48 -10.23"}, "notes_on_the_results": {"doubts": ["In r²SCAN, PBEsol and RPBE, at the interface, the cell without the guest is magnetic, which may be an artefact."]}, "run_times": ["relaxations with the learned potential PET-MAD, which propose the guest's sites, 3 runs (96 to 259 atoms): 131 to 1,375 s each on 16 vCPUs (AMD EPYC).", "r²SCAN relaxation, 4 runs (96 atoms): 71 to 313 s each on 8 vCPUs (AMD EPYC, Intel Xeon).", "r²SCAN single point, with a search for lower electronic states, in the DFT code, 2 runs (96 atoms): 318 to 1,023 s each on 8 vCPUs (AMD EPYC, Intel Xeon).", "PBEsol stresses of the perfect crystal, for its lattice, in the DFT code (6 atoms): 76 s on 16 vCPUs (AMD EPYC).", "PBEsol single point, with a search for lower electronic states, in the DFT code, 2 runs (96 atoms): 182 to 298 s each on 8 vCPUs (AMD EPYC).", "RPBE stresses of the perfect crystal, for its lattice, in the DFT code (6 atoms): 59 s on 16 vCPUs (AMD EPYC).", "RPBE single point, with a search for lower electronic states, in the DFT code, 2 runs (96 atoms): 148 to 273 s each on 8 vCPUs (AMD EPYC, Intel Xeon).", "r²SCAN relaxation, 2 runs (259 atoms): 18 to 73 s each on one H200.", "r²SCAN relaxation, 10 runs (259 atoms): 496 to 1,548 s each on 16 vCPUs (AMD EPYC, Intel Xeon).", "r²SCAN single point, with a search for lower electronic states, in the DFT code, 2 runs (259 atoms): 107 to 141 s each on one H200.", "r²SCAN single point, with a search for lower electronic states, in the DFT code, 9 runs (259 atoms): 98 to 166 s each on one H100.", "PBEsol single point, with a search for lower electronic states, in the DFT code, 3 runs (259 atoms): 165 to 237 s each on one H100.", "PBEsol single point, with a search for lower electronic states, in the DFT code, 2 runs (259 atoms): 117 to 216 s each on one H200.", "RPBE single point, with a search for lower electronic states, in the DFT code, 3 runs (259 atoms): 87 to 203 s each on one H100.", "RPBE single point, with a search for lower electronic states, in the DFT code, 2 runs (259 atoms): 80 to 159 s each on one H200.", "r²SCAN relaxation, 8 runs (259 atoms): 67 to 192 s each on one H100."]}